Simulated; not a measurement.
{"formula": "MgAuIn", "space_group": "P-62m", "property": "Mössbauer parameters", "of": {"nucleus": "197Au"}, "method": {"name": "r²SCAN", "program": "dft", "known_error": "Those of linear gold(I) were 11 to 38% too small, and those of square-planar gold(III) up to 1.9 mm/s off, most of all where the measured one is near zero."}, "notes": ["Spin–orbit coupling is left out, which can move the gradients at and beside Au and In. In our tests it moved some heavy elements' by next to nothing, and Bi's in Bi₂Se₃ by over half.", "The line was fitted to shifts from −1.47 to +2.45 mm/s, so one outside that range may be further off."], "values": {"sites": {"Au1": {"isomer_shift_mm_per_s": null, "quadrupole_splitting_mm_per_s": 1.58, "Vzz_1e21_V_per_m2": 14.9, "asymmetry": 0, "Vzz_axis": "along c"}, "Au2": {"isomer_shift_mm_per_s": null, "quadrupole_splitting_mm_per_s": 0.91, "Vzz_1e21_V_per_m2": 8.54, "asymmetry": 0, "Vzz_axis": "along c"}}}, "structure": {"cell": {"a": 7.533, "c": 3.739}, "sites": [["Mg", "3f", 0.2698, 0, 0], ["Au", "1b", 0, 0, 0.5], ["Au", "2c", "1/3", "2/3", 0], ["In", "3g", 0.6123, 0, 0.5]], "relaxed_in": "r²SCAN", "starting_structure": "a calculated one from the Alexandria database"}, "ground_state": {"method": "r²SCAN", "program": "dft", "energy_above_hull_meV_per_atom": 69, "magnetic_order": "none"}, "notes_on_the_results": {"notes": ["The parameters are for atoms at rest. Velocities are for the γ ray of 77.3 keV. The splitting has the sign of eQVzz, for the ground level's tabulated quadrupole moment Q of +547 mb (Stone, IAEA, INDC(NDS)-0833, 2021). A site's number counts its element's sites in the structure's order.", "At Au1 the isomer shift comes out as +5.22 mm/s.", "At Au2 the isomer shift comes out as +5.12 mm/s.", "By Löwdin's projections in the DFT code, Au1's d orbitals hold 9.75 electrons, and dxy + dx²−y² − (dxz + dyz)/2 − dz² is −0.03, with z along the axis of Vzz; Au2's d orbitals hold 9.69 electrons, and dxy + dx²−y² − (dxz + dyz)/2 − dz² is 0.00, with z along the axis of Vzz. These counts move charge from anions to cations, so they compare only between sites with like neighbours, and to about 0.03 electron. A positive imbalance makes Vzz more positive, but uneven p orbitals, which aren't counted, often outweigh it.", "The isomer shift is against a source in Pt, from the density at the nucleus by a straight line that is fitted to the measured shifts of 12 sites. It misses those by nearly a fifth of their range, so the shift isn't given as a value.", "The remaining notes are on the crystal's structure and ground state.", "The crystal lies 69 meV per atom above another structure of this formula, one from Alexandria in space group F-43m."]}, "run_times": {"this_property": ["r²SCAN single point with electric field gradients (9 atoms, 2,662 k-points): 58 s on 4 vCPUs (Intel Xeon).", "r²SCAN single point with electric field gradients on a coarser k-mesh as a check (9 atoms, 1,377 k-points): 80 s on 4 vCPUs (Intel Xeon).", "r²SCAN single point (9 atoms, 637 k-points): 48 s on 4 vCPUs (Intel Xeon).", "Together these used 12 vCPU-minutes."]}}